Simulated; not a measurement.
{"formula": "RbHCl2", "space_group": "R-3m", "property": "band gap", "method": {"name": "HSE06, without phonons or spin–orbit coupling, but for the values that name the coupling", "program": "dft"}, "structure": {"cell": {"a": 5.109, "c": 17.939}, "sites": [["Rb", "3a", 0, 0, 0], ["H", "3b", 0, 0, 0.5], ["Cl", "6c", 0, 0, 0.4135]], "relaxed_in": "r²SCAN+rVV10", "starting_structure": "a calculated one from the Open Quantum Materials Database"}, "values": {"band_gap_eV": 6.55, "gap_type": "direct", "valence_top_at": "Γ", "conduction_bottom_at": "Γ", "least_direct_gap_eV": 6.55, "band_gap_with_spin_orbit_eV": 6.54}, "ground_state": {"method": "r²SCAN+rVV10", "program": "dft", "energy_above_hull_meV_per_atom": 63, "band_gap_eV": 5.86, "magnetic_order": "none"}, "notes_on_the_results": {"notes": ["The gap with spin–orbit coupling is HSE06's, less the 0.01 eV that the coupling takes from the gap in r²SCAN on this structure.", "The remaining notes are on the crystal's structure and ground state.", "The crystal lies 63 meV per atom above another structure of this formula, one from OQMD in space group I4/mcm."], "on_the_method": {"known_error": "In our tests on 19 halides to which it gave over 6 eV, HSE06 was 2 eV narrower than the measured gap on average."}}, "run_times": {"this_property": ["HSE06 single point with band energies (4 atoms, 50 k-points, bands at 3 k-points): 7 s on 16 vCPUs (Intel Xeon).", "r²SCAN single point, 2 runs (4 atoms): 14 s (108 k-points) and 19 s (320 k-points) on 4 vCPUs (Intel Xeon).", "r²SCAN single point with band energies, 2 runs (4 atoms, 108 k-points): 5 s (bands at 12 k-points) and 10 s (bands at 65 k-points) on 4 vCPUs (Intel Xeon).", "r²SCAN+SOC single point with band energies (4 atoms, 108 k-points, with a search for the band edges over many further k-points): 9 s on 16 vCPUs (Intel Xeon).", "Together these used 7.5 vCPU-minutes.", "Of these, the runs added for a study of the band edges with spin–orbit coupling (methods run: r²SCAN, r²SCAN+SOC) used 5.6 vCPU-minutes.", "A calculation may also rest on runs that weren't added for it."]}}